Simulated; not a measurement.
{"formula": "Ru2MnGa", "space_group": "Fm-3m", "property": "barrier to an atom's migration", "of": {"atom": "Ru", "mechanism": "interstitial", "path": "the easiest"}, "method": {"name": "r²SCAN in a supercell, on paths from nudged elastic bands in the learned potential PET-OMat", "program": "The DFT code, with UPET 0.3.1 and ASE 3.30 for the paths", "known_error": ""}, "notes": ["The barrier is the least energy, above the lowest form of one isolated interstitial, at which the hops that were found join into an endless path. The energy to make the interstitial, its binding to other defects, and zero-point motion are left out.", "The supercell has 128 atoms and repeats every 11.9 Å, with the crystal's lattice held. The interstitial is neutral, since the crystal is a metal.", "The potential's own figures and the hops' lengths come from structures that the learned potential PET-OMat relaxed and DFT didn't. The potential was trained on PBE.", "PET-OMat takes no spins as input, and learned mostly from parallel ones.", "The search follows a limited number of forms and hops, and can miss a lower path.", "Fixed settings of the search for hops, unless a run says otherwise: BFGS relaxes the defect's forms to 0.015 eV/Å or for 150 steps, whichever comes first. Each hop is first relaxed halfway along, in up to 5 of the roomiest ways past the atoms in between. Only hops that may bear on a barrier, and a few more, get a band, by one of those ways. Another way gets one only if its middle lies below that band's top, so a lower way can be missed. A band starts with 5 to 9 images between its ends, and has springs of 1 eV/Å² and the improved tangent. FIRE moves it to 0.3 eV/Å or for 25 steps, and then, with its top image climbing and looser limits for the others, to 0.04 eV/Å or for 80 steps. A band that passes a resting place is split there. A top image that hasn't settled is then moved on its own, by BFGS. A hop is given up if its ends relax to other places, if over 0.12 eV/Å is left on its top image, or if an atom jumps over 2.2 Å between images. In a larger cell BFGS relaxes each form and saddle to 0.01 eV/Å or for 110 steps, with a saddle kept from moving along its unstable mode, or along its band if none is found. It counts as lost there if its fastest atom's distance to one of its 4 nearest neighbours changes by over 0.3 Å. Any band still running 120 minutes into the search is stopped, and so is any relaxation at 180 minutes.", "Fixed settings of the denser bands in PET-OMat: up to 12 hops that still have no saddle, and may decide the easiest path or the barrier that was asked for, get such bands from two starts, and keep the lower. Those have 7 to 35 images between their ends, whatever number the run has set, and springs of 5 eV/Å². FIRE moves them whole for up to 250 steps, and only then do their top images climb, by BFGS. They are given up 220 minutes into the search, and in this potential the search's other two limits on time are 180 minutes longer than usual.", "Fixed settings of DFT's correction of a hop: it takes up to 10 quasi-Newton steps, which start from the potential's force constants and move no atom over 0.2 Å. They end once the next is predicted to change the energy by under 0.02 eV, or 0.06 after the last that is allowed, and that change is added. A saddle whose first forces reach 0.15 eV/Å (rms) is also tested by a step off it, if any step is left.", "The remaining notes are on the crystal's structure and ground state.", "r²SCAN can give a metal moments that are too large, or that the real one lacks, and can choose the wrong order."], "caution": "Some of these results are doubtful; see the notes after them.", "values": {"barrier_eV": 0.58, "path_crosses_the_crystal": "in all three directions", "hops_calculated_in_DFT": [{"between": "form A and form B", "atoms_move_by_Å": [1.1, 0.99], "saddle_above_the_lowest_form_eV": 0.58}], "energy_above_the_lowest_form_eV": {"form A": 0.0, "form B": 0.42}, "neighbours_of_the_atom_that_moves_farthest": {"at_the_limiting_saddle": "2 Ru at 2.17 to 2.50 Å, 1 Mn at 2.25 Å and 1 Ga at 2.33 Å", "nearest_other_atom_there": "Ru at 2.54 Å", "nearest_Ru_when_it_is_on_its_lattice_site": "6 at 2.98 Å"}, "by_the_learned_potential_alone": {"barrier_without_size_correction_eV": 0.75, "energies_along_the_limiting_hop_without_size_correction_eV": [0.01, 0.07, 0.25, 0.51, 0.69, 0.75, 0.72], "limiting_hop_bows_by_Å": 0.0}}, "structure": {"cell": {"a": 5.958}, "sites": [["Ru", "8c", 0.25, 0.25, 0.25], ["Mn", "4a", 0, 0, 0], ["Ga", "4b", 0.5, 0.5, 0.5]], "relaxed_in": "r²SCAN", "starting_structure": "a calculated one from the Materials Cloud three-dimensional crystals database, as copied in the data set Massive Atomic Diversity"}, "ground_state": {"method": "r²SCAN", "program": "dft", "energy_above_hull_meV_per_atom": 0, "magnetic_order": "antiferromagnetic"}, "notes_on_the_results": {"notes": ["As the potential relaxes it in this supercell, without DFT, the interstitial can rest in several forms. Form A is at (0.00, 0.38, 0.38), with 1 Mn at 2.10 Å, 2 Ru at 2.27 Å and 2 Ga at 2.52 Å (1 atom of Mn has moved 1.1 Å). Form B, which is 0.71 eV higher, is a pair of Ru atoms 2.20 Å apart, in place of one on a site of Ru.", "The barrier isn't corrected for the strain between the defect and its periodic copies, which is often worth 0.1 eV. The potential's correction, from a cell of 256 atoms (16.9 Å), wasn't applied, since the potential misses r²SCAN's energy for a form or saddle here by over 0.2 eV. The potential's own barrier is about the same in both cells, at 0.75 and 0.74 eV.", "The supercell's net moment is 1.3 μB with the interstitial at rest, and 0.3 at the saddle. Each was started from one pattern of spins, and other states of the spins or orbitals, which weren't searched, could shift the barrier.", "On the potential's interstitial and saddle, r²SCAN found forces of 0.12 eV/Å (rms). Relaxing them in r²SCAN moved atoms by up to 0.12 Å. That took 1 step for the interstitial and 2 steps for the saddle.", "Of 8 candidate hops, the potential has a finished band for 5. The search dropped 3 of the 8 beforehand, for lying over about 5 eV halfway or for sliding to another resting place. With no correction for the cell's size, it has the limiting hop's top at 0.75 eV. The lowest hop that this calculation left to the potential is one from form A to form A, of 1.01 Å along ⟨110⟩, with its top at 0.55 eV.", "In the supercell the potential has 0.75 eV for the saddle that limits its own easiest path, and on the same structures, with no atom moved, a second potential, MACE-MPA-0, has 0.53 eV."]}, "run_times": {"this_property": ["The learned potential PET-OMat, relaxations and nudged elastic bands for an interstitial's hops, then single points of the smaller cell in MACE-MPA-0 (129 atoms, at least 5 paths, minima and saddles relaxed again with 257 atoms): 9.7 min on 16 vCPUs (AMD EPYC).", "The learned potential PET-OMat, finite-difference Hessian to precondition DFT's steps, 3 runs (129 atoms): 1.7 to 2.6 min each on 4 vCPUs, summing to 6.1 min.", "r²SCAN single point, 7 runs (129 atoms, 32 k-points, spin-polarised): 13 to 35 min each on 16 vCPUs (Intel Xeon), summing to 2.5 h.", "Together these used 43 vCPU-hours."]}}